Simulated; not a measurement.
{"formula": "Cu(HSeO3)2·2H2O", "space_group": "P2_1/c", "property": "magnetic ground state among collinear orders", "method": {"name": "r²SCAN+U+rVV10 (U = 3 eV on Cu)", "program": "dft", "known_error": "It can choose the wrong order, or give one to a crystal that really has none, and on three antiferromagnets of divalent Cu in our tests, r²SCAN with a U made the strongest coupling 1.3 to 1.9 times the measured one. Its competing phases and elements may have used one too. Put on one zero, their energies agreed within 0.13 meV per atom in nine of ten, but about one magnetic run in fifty ended in another state."}, "notes": ["The moments are spins alone, and a site's is that within a sphere whose radius is about 0.4 of its atom's shortest bond.", "A label such as O1 counts that element's sites, in the structure's order.", "In our tests on ten oxides and oxychlorides of divalent Cu, the gap in r²SCAN with a U missed measured ones by 0.4 eV on average, and was from 1.0 too narrow to 0.4 too wide."], "caution": "Some of these results are doubtful; see the notes after them.", "structure": {"cell": {"a": 6.177, "b": 6.081, "c": 9.073, "beta": 91.03}, "sites": [["Cu", "2a", 0, 0, 0], ["H", "4e", 0.2266, 0.0428, 0.4652], ["H", "4e", 0.3512, 0.2016, 0.5724], ["H", "4e", 0.4107, 0.2289, 0.8377], ["Se", "4e", 0.2395, 0.7275, 0.242], ["O", "4e", 0.1051, 0.5383, 0.7004], ["O", "4e", 0.2098, 0.7231, 0.4269], ["O", "4e", 0.2728, 0.1952, 0.4777], ["O", "4e", 0.5092, 0.6668, 0.7488]], "relaxed_in": "r²SCAN+U+rVV10 (U = 3 eV on Cu)", "starting_structure": "a calculated one from the Materials Project"}, "values": {"magnetic_order": "antiferromagnetic", "kind_of_order_is_decided_in_this_method": true, "net_moment_μB_per_formula_unit": 0.0, "site_moments_μB": {"Cu": [0.73, -0.73], "O1": [0.05, -0.05], "O2": [0.04, -0.04]}, "list_of_orders": [{"order": "the ground state's order (spins opposed in all of the Cu–Cu pairs at 5.46 Å, none at 6.08 Å and none at 6.18 Å)", "energy_meV_per_magnetic_atom": -4.0}, {"order": "spins opposed in all of the Cu–Cu pairs at 5.46 Å, none at 6.08 Å and all at 6.18 Å", "energy_meV_per_magnetic_atom": -4.0}, {"order": "spins opposed in half of the Cu–Cu pairs at 5.46 Å, none at 6.08 Å and none at 6.18 Å", "energy_meV_per_magnetic_atom": -2.0}, {"order": "spins opposed in half of the Cu–Cu pairs at 5.46 Å, none at 6.08 Å and all at 6.18 Å", "energy_meV_per_magnetic_atom": -2.0}, {"order": "parallel spins", "energy_meV_per_magnetic_atom": 0}]}, "ground_state": {"method": "r²SCAN+U+rVV10", "program": "dft", "energy_above_hull_meV_per_atom": 0}, "notes_on_the_results": {"notes": ["By their coarse meshes of k-points, the list's energies can be several meV off.", "Spins are opposed in all of the Cu–Cu pairs at 5.46 Å and in none at 6.08 Å. The spins form alternating (001) layers, 4.5 Å apart.", "This is the lowest state found from nine collinear starts. The list's distances and energies, per Cu, are from rougher runs with fewer k-points, on the structure relaxed from parallel spins. With the two compared states relaxed and with the full k-points, this state lies 4.1 meV per Cu below parallel spins. The list leaves out further states, from −2.0 up.", "The electrons with a U may settle in several states, and this is the lowest that a search found in this cell."]}}